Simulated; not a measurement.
{"formula": "P3N5", "space_group": "Imm2", "property": "spontaneous polarisation and its reversal", "method": {"name": "r²SCAN, by the Berry phase along a path from a relaxed non-polar structure, at 0 K", "program": "The DFT code, with our own scripts for that structure, the path, the branch and the barrier", "known_error": "No measurement tests this route's polarisation, but those of 22 ferroelectric phases were typically 28% from the measured ones in our tests."}, "notes": ["The polarisation by this route is the change from the reference, a non-polar structure halfway to the reversed crystal, on the one branch that the Berry phase follows over 6 points of a path from there to the crystal, which are interpolated and not relaxed. It is the charge that this route carries, and one that moves other atoms, or turns whole molecules, can give another size or the opposite sign.", "The reference was relaxed with its symmetry held, and is given with its own axes, origin and order of sites.", "The ideal field comes from the path's steepest slope of the energy against the polarisation, with the whole crystal turning over at once. Real crystals switch at far lower fields, by moving the walls between domains, if they don't break down first.", "The search went on to far references, which take a large shear, or a shift of over 1.2 Å for some atom or 0.56 Å as a root mean square.", "References were sought only in the crystal's primitive cell. An antipolar order that needs a larger cell wasn't tried, and could lie far lower, even below the crystal.", "The remaining notes are on the crystal's structure and ground state.", "The measured crystal that matches it was made under high pressure, and may be only metastable at normal pressure.", "A real form can lie above another if it is made at high pressure or temperature. DFT can also misrank two forms, as r²SCAN puts rutile above anatase, and hcp Co above bcc.", "The gap in r²SCAN is typically 20 to 30% too narrow, by our tests."], "caution": "Some of these results are doubtful; see the notes after them.", "structure": {"cell": {"a": 2.616, "b": 12.933, "c": 4.433}, "sites": [["P", "2a", 0, 0, 0], ["P", "4d", 0, 0.3176, 0.1532], ["N", "2b", 0, 0.5, 0.6971], ["N", "4d", 0, 0.1039, 0.7769], ["N", "4d", 0, 0.2249, 0.427]], "relaxed_in": "r²SCAN", "starting_structure": "a measured one from the Crystallography Open Database"}, "values": {"spontaneous_polarisation_μC_per_cm2": null, "switching_barrier_upper_bound_meV_per_atom": 103, "polar_well_depth_upper_bound_meV_per_atom": 22.6, "ideal_switching_field_upper_bound_MV_per_cm": 183, "polarisation_by_this_route_μC_per_cm2": 57.4, "its_components_along_the_axes_μC_per_cm2": {"c": 57.4}, "quanta_between_branches_μC_per_cm2": {"c": 94.7}, "shifts_along_the_polarisation_Å": {"P1": 0.04, "P2": 0.19, "N1": -0.07, "N2": -0.01, "N3": 0.05}, "reference_band_gap_eV": 2.42, "reference_energy_above_the_crystal_meV_per_atom": 22.6, "reference_structure": {"space_group": "P2/m", "cell": {"a": 4.229, "b": 2.713, "c": 6.661, "beta": 98.26}, "sites": [["P", "1a", 0, 0, 0], ["P", "2n", 0.4413, 0.5, 0.7226], ["N", "1h", 0.5, 0.5, 0.5], ["N", "2m", 0.2466, 0, 0.778], ["N", "2n", 0.2247, 0.5, 0.1141]]}}, "ground_state": {"method": "r²SCAN", "program": "dft", "energy_above_hull_meV_per_atom": 88, "magnetic_order": "none"}, "notes_on_the_results": {"notes": ["The polarisation is given as this route's and not as the crystal's, since the route breaks covalent bonds of P, and so doesn't show that a field could reverse the crystal.", "The shifts of the crystal's sites run from the reference to the crystal, and are measured from the mean of the N atoms. The largest shift in any direction is 0.62 Å, of P.", "The path has a hump, 39% of the way from the crystal to the reference. It may be far smaller or absent on a better path, and another route could be easier. Without the hump, the barrier would be the reference's own height.", "The path has a gap at every point that was calculated.", "A far one, in space group Immm, lies 1417 meV per atom above the crystal. It gives no polarisation, since it has no gap, or one under 0.15 eV, in r²SCAN (whose gaps are usually too narrow).", "The remaining notes are on the crystal's structure and ground state.", "The crystal lies 88 meV per atom above another structure of this formula, one from the Materials Project in space group C2/c."]}, "run_times": {"this_property": ["r²SCAN relaxation, 4 runs (8 atoms): from 8 s (120 k-points, 9 steps) to 15 s (135 k-points, 20 steps) on 4 vCPUs, summing to 42 s.", "r²SCAN relaxation, 4 runs (8 atoms): from 9 s (432 k-points, 8 steps) to 19 s (360 k-points, 8 steps) on 16 vCPUs (Intel Xeon), summing to 55 s.", "r²SCAN single point (8 atoms, 504 k-points): 5 s on 4 vCPUs (AMD EPYC).", "r²SCAN single point with band energies, 3 runs (8 atoms, 126 k-points): from 3 s (bands at 42 k-points) to 5 s (bands at 211 k-points) on 4 vCPUs (AMD EPYC), summing to 11 s.", "r²SCAN single point with Berry-phase polarisation, 6 runs (8 atoms, 2,048 k-points): 7 to 37 s each on 16 vCPUs, summing to 2.0 min.", "Together these used 51 vCPU-minutes."]}}